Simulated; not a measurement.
{"formula": "TlBi3O4I2", "space_group": "Amm2", "property": "Bader charges", "method": {"name": "r²SCAN, with Bader's analysis of the density", "program": "our DFT code", "known_error": "In our tests on over 100 crystals, our DFT code's and VASP's mean charges of an element differed by 0.01 e in the median, and by about 0.3 e at most, in perchlorates, where our DFT code's match a calculation with all the electrons."}, "notes": ["A Bader charge is not an oxidation state: in a salt it's usually smaller, and in an alloy it also counts how the atoms share the space.", "Our own script averages the atoms' charges, and gives any maximum of the density on a bond between two like atoms of a non-metal or metalloid to those atoms.", "The values leave out spin–orbit coupling.", "The remaining notes are on the crystal's structure and ground state.", "The gap in r²SCAN is typically 20 to 30% too narrow, by our tests.", "With spin–orbit coupling a gap in r²SCAN is usually too narrow, so it needn't be nearer the real one than the gap without."], "structure": {"cell": {"a": 5.732, "b": 5.715, "c": 14.241}, "sites": [["Tl", "2a", 0, 0, 0], ["Bi", "2a", 0, 0, 0.3051], ["Bi", "2b", 0.5, 0, 0.4575], ["Bi", "2b", 0.5, 0, 0.8056], ["O", "8f", 0.2635, 0.2365, 0.3804], ["I", "2a", 0, 0, 0.6629], ["I", "2b", 0.5, 0, 0.149]], "relaxed_in": "r²SCAN", "starting_structure": "a calculated one, made by putting other elements into a structure from the Materials Project or the Crystallography Open Database and relaxing it with the learned potential PET-OMat"}, "values": {"mean_charges_e": {"Tl": 0.7, "Bi": 1.83, "O": -1.23, "I": -0.63}, "mean_basin_volumes_Å3": {"Tl": 27.7, "Bi": 21.5, "O": 14.1, "I": 42.5}}, "ground_state": {"method": "r²SCAN", "program": "our DFT code", "energy_above_hull_meV_per_atom": 34, "magnetic_order": "none"}, "run_times": {"this_property": ["Our DFT code, r²SCAN single point with Bader charges (10 atoms, 160 k-points): 24 s on 4 vCPUs (Intel Xeon)."]}}